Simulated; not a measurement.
{"formula": "Li2Cu2NpSe4", "space_group": "C2/m", "property": "effective masses", "method": {"name": "r²SCAN without spin–orbit coupling or phonons, as the bare bands' conductivity masses, averaged over each edge's carriers at 300 K", "program": "The DFT code and BoltzTraP2 26.3.1", "known_error": "We have no test on magnets or on bands as narrow as its electrons', whose masses depend strongly on the functional, and whose real carriers often hop as small polarons."}, "notes": ["A carrier's mass is the harmonic mean over directions.", "The distance to the next band is the least at one k-point, among the states within 0.1 eV of the edge.", "The moments are held in their order, which a real crystal may have lost at 300 K. Another order, even of nearly the same energy, can halve or double a heavy mass.", "Values are capped at 50 mₑ. A heavier mass is only rough, and the interpolation's noise can make it far too light.", "In reality an actinide's 5f bands are much changed by spin–orbit coupling and by correlation, which are left out, so the figures for any edge that is made of them are only a rough guide.", "The remaining notes are on the crystal's structure and ground state.", "A partly filled 5f shell has several states in r²SCAN, and a calculation can end in one that is up to 0.1 eV per atom above the lowest, with another gap and another ranking of the magnetic orders.", "The ground state's moments on neptunium are the spins alone, without the orbital moments that spin–orbit coupling brings. The real moments on neptunium, and their order, may be quite different, or they may vanish.", "r²SCAN puts the filled 5f levels of neptunium too high and the empty ones too low, so the real gap may be much wider than r²SCAN's.", "The ground state's two gaps alone don't show whether spin–orbit coupling has inverted the bands.", "With spin–orbit coupling a gap in r²SCAN is usually too narrow, unless the bands are inverted, so it needn't be nearer the real one than the gap without.", "r²SCAN can choose the wrong magnetic order, or give one to a crystal that really has none."], "caution": "Some of these results are doubtful; see the notes after them.", "values": {"electron_mass_mₑ": 6.6, "electron_masses_by_direction_mₑ": {"along b": 2.9, "at 2° from a": 9.9, "at 2° from the normal to the ab plane": "over 50"}, "electron_density_of_states_mass_mₑ": 9.4, "effective_density_of_conduction_states_at_300_K_per_cm3": 7.2e+20, "distance_to_the_next_conduction_band_of_its_spin_eV": 0.01, "hole_mass_mₑ": 0.87, "hole_masses_by_direction_mₑ": {"along b": 0.33, "at 2° from a": 2.5, "at 2° from the normal to the ab plane": 40}, "hole_density_of_states_mass_mₑ": 1.6, "effective_density_of_valence_states_at_300_K_per_cm3": 5.3e+19, "distance_to_the_next_valence_band_of_its_spin_eV": 0.08}, "structure": {"cell": {"a": 14.657, "b": 3.935, "c": 7.702, "beta": 121.86}, "sites": [["Li", "4i", 0.1388, 0, 0.561], ["Cu", "4i", 0.318, 0, 0.0187], ["Np", "2a", 0, 0, 0], ["Se", "4i", 0.2267, 0, 0.2135], ["Se", "4i", 0.491, 0, 0.7257]], "relaxed_in": "r²SCAN", "starting_structure": "a calculated one from the Alexandria database"}, "ground_state": {"method": "r²SCAN", "program": "dft", "energy_above_hull_meV_per_atom": 13, "magnetic_order": "antiferromagnetic", "kind_of_order_is_decided_in_this_method": false}, "notes_on_the_results": {"notes": ["Electrons: 2.90 mₑ along b, 9.95 at 2° from a and 110 at 2° from the normal to the ab plane, with a harmonic mean of 6.61. Their density-of-states mass, with all bands and valleys, is 9.40 mₑ. At the edge's own wavevector, the next band of its spin lies 0.23 eV higher. Among the states within 0.1 eV of the edge, that vertical distance falls to about 0.01 eV.", "The gap of these bands, 0.39 eV, is well under HSE06's, 1.20, so their edges may be other states than the real ones, or have other shapes.", "The magnetic cell is twice as large as the crystal's primitive cell. That folds the bands, so the next band can be the same one, brought from another wavevector.", "The remaining notes are on the crystal's structure and ground state.", "The magnetic order is undecided, since the states that were compared may fill their orbitals differently."]}, "run_times": {"this_property": ["r²SCAN single point with band energies, 5 runs (18 atoms, 135 k-points, spin-polarised): from 9.6 min (bands at 64 k-points) to 16 min (bands at 320 k-points) on 16 vCPUs (Intel Xeon), summing to 62 min.", "BoltzTraP2, band interpolation and Boltzmann transport (18 atoms, 12 bands, 588 irreducible k-points): 7 s on 4 vCPUs (Intel Xeon).", "Together these used 16 vCPU-hours."]}}